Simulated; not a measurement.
{"formula": "Gd7CoI12", "space_group": "P1", "property": "lattice thermal conductivity", "of": {"temperature_K": 300}, "method": {"name": "the phonons' Boltzmann equation with three-phonon, four-phonon and isotope scattering but none by spins, and wave-like tunnelling between branches, on forces from r²SCAN+rVV10", "program": "The DFT code, phono3py 4.13 and FourPhonon 1.3, with our own scripts for the force constants", "known_error": "In our test of r²SCAN near 300 K on 44 crystals that are bonded in three dimensions, it lay typically 13% above single crystals' measured values and 50% above polycrystals', and one in ten was off by a factor of 2. None of those was a metal or a magnet, or held hydrogen."}, "notes": ["The crystal is taken as perfectly ordered, and any mixing of its elements on one kind of site, as in a solid solution, would usually lower the conductivity, and greatly if their masses differ widely.", "The conductivity is a mean over directions, for the perfect lattice as it is at 0 K, whether or not that survives to this temperature.", "The force constants were fitted to the forces in 296 randomly displaced supercells, without the long-range forces of Born charges, for which the crystal's gap in r²SCAN+rVV10 is too narrow.", "The forces are those of the ferrimagnetic state that was calculated, at 0 K. Heat that the spins carry is left out, and so is their scattering of phonons. That scattering would lower the lattice's part, above all where the spins are disordered. In our test at 300 K, MnF₂, MnO and MnTe, and NiO and Fe₂O₃ with a U, came out at 0.7 to 1.4 times their measured conductivities, but Cr₂O₃ at 3.4 times.", "The strongest bonds set the cubic forces' share, which says little of a loosely held atom.", "The carriers' medians are weighted by the heat that each mode carries, and that of the free path needn't be the product of the other two. These medians follow whichever modes still carry the heat, so more scattering can raise them.", "Branches are counted from the lowest at each wavevector.", "The phonons' mesh has 343 wavevectors, and a listed mode's share of the heat is that of all its equivalent wavevectors together. The modes nearest Γ also stand for the longer waves that the mesh misses, so their shares, and those of the lowest frequencies, depend on the mesh.", "Tunnelling between branches is in the conductivity, and is left out of the shares of the heat and of the medians.", "An element's sites are numbered in the order in which the structure lists them.", "The heat capacity and the diffusivity too are the vibrations' alone.", "Wavevectors q are in the reciprocal axes of the conventional cell.", "The values leave out spin–orbit coupling.", "The remaining notes are on the crystal's structure and ground state.", "Without a U, the gap in r²SCAN+rVV10 of a compound with moments on an open d shell can be several times too narrow.", "r²SCAN+rVV10 can choose the wrong magnetic order, or give one to a crystal that really has none."], "caution": "The crystal's structure or ground state is in some doubt; see the notes after the results.", "structure": {"cell": {"a": 9.592, "b": 9.616, "c": 9.651, "alpha": 107.54, "beta": 107.38, "gamma": 107.6}, "sites": [["Gd", "1a", 0, 0, 0], ["Gd", "1a", 0.0603, 0.6032, 0.202], ["Gd", "1a", 0.1342, 0.3341, 0.4107], ["Gd", "1a", 0.3268, 0.3993, 0.1318], ["Gd", "1a", 0.5565, 0.828, 0.6244], ["Gd", "1a", 0.7354, 0.2028, 0.0707], ["Gd", "1a", 0.9232, 0.2623, 0.7938], ["Co", "1a", 0.0328, 0.3027, 0.1059], ["I", "1a", 0.109, 0.9843, 0.3324], ["I", "1a", 0.1958, 0.6987, 0.5765], ["I", "1a", 0.2621, 0.3836, 0.7874], ["I", "1a", 0.353, 0.0726, 0.0299], ["I", "1a", 0.4269, 0.7766, 0.266], ["I", "1a", 0.5071, 0.4673, 0.4968], ["I", "1a", 0.5535, 0.1604, 0.7125], ["I", "1a", 0.6401, 0.8277, 0.957], ["I", "1a", 0.7121, 0.5322, 0.179], ["I", "1a", 0.799, 0.2273, 0.4204], ["I", "1a", 0.8906, 0.9078, 0.6265], ["I", "1a", 0.9598, 0.6218, 0.8725]], "relaxed_in": "r²SCAN+rVV10", "starting_structure": "a calculated one from the Open Quantum Materials Database"}, "values": {"conductivity_W_per_m_K": 0.65, "conductivity_by_axis_W_per_m_K": {"a": 0.63, "b": 0.63, "c": 0.65}, "principal_conductivities_W_per_m_K": [0.62, 0.62, 0.71], "isotopically_pure_conductivity_W_per_m_K": 0.65, "conductivity_in_100_nm_grains_W_per_m_K": 0.5, "conductivity_by_axis_within_one_100_nm_grain_W_per_m_K": {"a": 0.47, "b": 0.49, "c": 0.48}, "frequency_below_which_heat_is_carried_in_100_nm_grains_cm-1": {"50%": 24, "90%": 64}, "percent_of_heat_by_the_lowest_three_branches_in_100_nm_grains": 76, "lattice_thermal_diffusivity_mm2_per_s": 0.59, "isochoric_heat_capacity_MJ_per_m3_K": 1.11, "heat_carriers": {"median_free_path_nm": 28, "median_speed_km_per_s": 1.4, "median_lifetime_ps": 18, "percent_of_heat_capacity_that_carries_half_the_heat": 0.63}, "frequency_below_which_heat_is_carried_cm-1": {"50%": 21, "90%": 48}, "percent_of_heat_by_frequency_cm-1": {"0 to 10": 15, "10 to 20": 32, "20 to 30": 30, "30 to 40": 10, "40 to 50": 3, "50 to 60": 2, "60 to 70": 1, "70 to 80": 1, "80 to 90": 1, "90 to 100": 1, "over 100": 4}, "percent_of_heat_by_branch": {"1": 31, "2": 25, "3": 26, "4": 3, "5": 2, "6": 1, "7 to 60": 12}, "modes_that_carry_the_most_heat": [{"branch": 3, "at": "q = (1/7, −1/7, 0)", "equivalent_wavevectors": 2, "frequency_cm-1": 16, "speed_km_per_s": 2.5, "lifetime_ps": 33, "percent_of_heat": 2.3}, {"branch": 3, "at": "q = (0, 0, 1/7)", "equivalent_wavevectors": 2, "frequency_cm-1": 16, "speed_km_per_s": 2.6, "lifetime_ps": 31, "percent_of_heat": 2.2}, {"branch": 2, "at": "q = (0, 0, 1/7)", "equivalent_wavevectors": 2, "frequency_cm-1": 9, "speed_km_per_s": 1.6, "lifetime_ps": 83, "percent_of_heat": 2.1}, {"branch": 3, "at": "q = (1/7, 0, −1/7)", "equivalent_wavevectors": 2, "frequency_cm-1": 16, "speed_km_per_s": 2.5, "lifetime_ps": 31, "percent_of_heat": 2.1}, {"branch": 1, "at": "q = (1/7, 0, 0)", "equivalent_wavevectors": 2, "frequency_cm-1": 8, "speed_km_per_s": 1.4, "lifetime_ps": 92, "percent_of_heat": 1.9}, {"branch": 3, "at": "q = (0, 1/7, −1/7)", "equivalent_wavevectors": 2, "frequency_cm-1": 16, "speed_km_per_s": 2.5, "lifetime_ps": 28, "percent_of_heat": 1.9}, {"branch": 1, "at": "q = (0, 1/7, 0)", "equivalent_wavevectors": 2, "frequency_cm-1": 8, "speed_km_per_s": 1.4, "lifetime_ps": 86, "percent_of_heat": 1.8}, {"branch": 1, "at": "q = (0, 0, 1/7)", "equivalent_wavevectors": 2, "frequency_cm-1": 8, "speed_km_per_s": 1.4, "lifetime_ps": 84, "percent_of_heat": 1.7}], "heat_capacity_weighted_anharmonic_linewidth_percent_of_frequency": 2.1, "cubic_forces_at_classical_thermal_displacements_percent_of_harmonic": 21, "four_phonon_percent_of_heat_carrying_phonons_scattering": 6, "tunnelling_percent_of_conductivity": 14}, "ground_state": {"method": "r²SCAN+rVV10", "program": "dft", "energy_above_hull_meV_per_atom": 9, "magnetic_order": "ferrimagnetic"}, "notes_on_the_results": {"notes": ["The direction of the lowest principal value lies 24° from a.", "The conductivity would be 6% higher without four-phonon scattering, and unchanged in the relaxation-time approximation.", "Our own correction for the longest sound waves, which phono3py's mesh samples poorly, gives 14% of the conductivity.", "The grains' walls are taken to scatter every phonon. The conductivity in grains includes 0.09 W/(m K) of tunnelling, which was calculated again with the walls' scattering added to the modes' widths. The values by axis within one grain include tunnelling.", "Tunnelling isn't calculated again for the mean values without four-phonon scattering and with one isotope of each element, but is held at 0.09 W/(m K).", "By the fitted force constants, the lowest optical mode at Γ is 38 cm⁻¹, with 97% of its kinetic energy on I (20% on I10 and 18% on I12); and the lowest mode of the waves that double the cell, at q = (0, 0, 1/2), is 24 cm⁻¹, with 50% of its kinetic energy on I and 46% on Gd. Under 40 cm⁻¹ the fit can be off by tens of cm⁻¹, and can hide a weak instability. A mode can be low because its atoms are heavy, so these shares needn't show which atom is held most loosely.", "A separate calculation of its harmonic spectrum, by frozen waves, found no imaginary mode at its own wavevectors.", "The remaining notes are on the crystal's structure and ground state.", "The crystal's relaxation began in space group R-3 with 20 atoms in the primitive cell, and didn't keep that symmetry.", "The ground state's band edges weren't searched for again with spin–orbit coupling, so its gap with that may be too wide."]}, "run_times": {"this_property": ["Drawing of randomly displaced supercells: 4 s on 4 vCPUs (AMD EPYC).", "r²SCAN+rVV10 single point, 300 runs (spin-polarised): from 2.2 min (60 atoms, 9 k-points) to 47 min (100 atoms, 16 k-points) on 16 vCPUs, summing to 72 h.", "phono3py and FourPhonon, phonon Boltzmann transport with three-phonon scattering and randomly sampled four-phonon processes, after a fit of force constants to given forces (20 atoms, 343 three-phonon q-points): 57 min on 16 vCPUs (Intel Xeon).", "Together these used 1173 vCPU-hours."]}}